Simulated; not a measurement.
{"material": "amorphous As₃₅Sb₁₂Te₅₃", "family": "selector and phase-change alloys", "design": {"base": "Te", "second": "As", "second_percent": 35, "third": "Sb", "third_percent": 12, "fourth": null, "fourth_percent": 0}, "nominal_atomic_percent": {"As": 35.0, "Sb": 12.0, "Te": 53.0}, "method": "One cell of this glass, which learned potentials quenched from the melt and DFT then relaxed. One cell's values scatter about the glass's. The melts were cooled under a load, which was chosen to bring six trial glasses near their measured densities. So fast a quench leaves more disorder than a real glass has, and the composition may really crystallise or unmix. VASP then calculated the cells in r²SCAN+rVV10 at one k-point, without spin. A cell counts as relaxed if no force is over 0.15 eV/Å. A learned potential proposes how the ions follow a strain or a field, and directions in which it slides are pinned. That can leave one cell's modulus a fifth too high. The moduli are Voigt's averages, an upper bound. Neighbours are counted within 0.4 Å of the sum of their covalent radii but not across four-membered rings, and their means are over the atoms. The mean bond length averages each kind of bond's median. The formation energy is from the elements' crystals and molecules, whose runs had their own cutoff and k-meshes, with no correction. The electrons' responses are plain r²SCAN's. The spectrum is of independent electrons on a finer mesh, with the empty bands raised by HSE06's shift. Tauc's line is fitted where α is 100,000 to 400,000 per cm. The index is at 1550 nm, from that spectrum alone. The index leaves out the defects' absorption, below the Tauc gap or under 0.25 eV in r²SCAN. A nearly gapless cell's index can be a fifth from the others'.", "check_against_measurements": {"summary": "Against measurements on chalcogenide films and glasses, this method's mean error, and its root-mean-square error in a change, were: density 3% low and 4% (32 cases, and 1 with no value); Young's modulus 14% low and 20% (32 cases); index 7% high and 11% (18 cases); dielectric constant κ 4% high and 24% (8 cases, and 2 with no value); Tauc gap 22% low and 29% (27 cases). Over amorphous materials of all sorts, they were 1% high and 2% for 50 bond lengths, and 1% high and 13% for 53 coordination numbers. Between like materials the Tauc gap did no better than predicting no change. There were too few cases to judge dielectric constant κ. No formation energy or thermal conductivity was compared.", "properties": {"density": {"bar": "met", "least_change_taken_as_resolved": "10%"}, "Young's modulus": {"bar": "missed, with an error in a change of 20%, against a bar of 13% and 44% for predicting no change", "least_change_taken_as_resolved": "22%"}, "refractive index": {"bar": "missed, with an error in a change of 11%, against a bar of 3.5% and 22% for predicting no change", "least_change_taken_as_resolved": "13%"}, "mean bond length": {"bar": "missed, with an error in a change of 2.7% among films, against a bar of 2% and 22% for predicting no change", "least_change_taken_as_resolved": "4%"}, "mean coordination number": {"bar": "missed, with an error in a change of 13% (15% among films), against a bar of 10% and 69% for predicting no change", "least_change_taken_as_resolved": "17%"}}, "failed": {"Tauc gap, between like materials": "an error in a change of 29%, against a bar of 9% and 24% for predicting no change"}}, "atoms_in_the_cell": {"As": 36, "Sb": 12, "Te": 54}, "density_g_per_cm3": 5.498, "youngs_modulus_gpa": 20.658, "mean_coordination": 2.549, "mean_bond_length_angstrom": 2.7, "formation_energy_ev_per_atom": 0.078, "bulk_modulus_gpa": 17.726, "shear_modulus_gpa": 7.91, "failures": [], "structure_from_the_learned_potential": {"cubic_cell_side_angstrom": 14.846, "positions_angstrom": {"As": [[1.419, 5.778, 0.704], [5.723, 4.545, 1.621], [1.564, 6.617, 13.208], [14.351, 1.363, 10.333], [8.02, 5.101, 0.658], [14.466, 8.96, 10.719], [3.56, 8.13, 10.404], [5.295, 13.852, 3.011], [10.577, 2.766, 1.732], [9.836, 8.216, 8.393], [5.175, 2.586, 0.201], [9.29, 7.533, 12.028], [8.3, 12.0, 9.346], [5.778, 4.972, 5.431], [3.524, 0.481, 7.809], [1.964, 9.026, 13.488], [6.158, 7.889, 3.504], [8.164, 12.317, 11.813], [1.744, 1.593, 6.477], [12.83, 3.281, 9.876], [9.332, 4.68, 2.778], [1.134, 8.399, 7.123], [3.965, 0.981, 3.696], [2.712, 9.015, 3.666], [14.083, 5.917, 12.606], [7.536, 8.626, 9.259], [11.243, 2.083, 8.389], [0.083, 9.634, 0.144], [13.3, 9.499, 8.57], [0.896, 3.0, 11.534], [9.03, 3.076, 9.146], [3.779, 13.258, 6.45], [7.937, 8.188, 5.226], [9.457, 14.177, 8.896], [14.291, 1.481, 12.853], [7.086, 6.169, 9.576]], "Sb": [[14.574, 14.513, 1.892], [1.062, 11.25, 10.551], [9.557, 11.12, 6.295], [13.925, 10.545, 3.417], [5.82, 10.67, 0.245], [10.707, 12.998, 2.269], [4.415, 12.428, 11.212], [3.306, 7.351, 5.758], [10.124, 8.842, 3.13], [0.236, 4.438, 5.804], [12.425, 1.443, 4.979], [10.363, 0.789, 12.454]], "Te": [[13.342, 13.214, 4.184], [3.277, 1.935, 11.644], [7.685, 8.022, 1.364], [14.214, 2.365, 3.036], [8.187, 5.759, 6.154], [11.435, 3.415, 12.09], [14.316, 11.931, 8.323], [11.722, 10.37, 1.246], [4.516, 6.039, 9.095], [10.48, 6.647, 14.219], [8.794, 2.579, 14.657], [12.301, 14.375, 0.276], [1.262, 11.492, 1.601], [6.027, 13.358, 9.094], [7.034, 6.232, 12.22], [1.4, 10.521, 5.382], [11.476, 6.201, 2.627], [14.337, 0.627, 7.251], [6.171, 13.923, 5.51], [1.076, 14.284, 13.25], [14.101, 4.465, 14.792], [2.31, 14.328, 9.914], [7.832, 1.882, 7.11], [6.297, 9.33, 7.055], [0.101, 7.698, 1.986], [3.617, 10.121, 8.742], [10.843, 13.568, 6.691], [11.82, 9.596, 5.481], [5.488, 14.291, 13.106], [1.846, 3.822, 8.037], [8.644, 12.973, 0.168], [10.133, 11.233, 13.171], [3.998, 4.18, 13.318], [14.149, 12.237, 12.668], [3.876, 12.773, 14.806], [2.915, 1.915, 1.452], [1.174, 7.042, 9.839], [8.439, 11.447, 3.737], [12.614, 8.047, 13.203], [2.375, 5.226, 4.167], [5.39, 3.169, 7.323], [11.509, 3.778, 6.337], [5.086, 10.304, 3.692], [10.997, 10.212, 9.699], [7.109, 0.337, 1.739], [11.592, 14.038, 10.407], [6.481, 3.091, 3.65], [4.092, 8.358, 0.036], [13.934, 6.907, 6.376], [6.428, 10.339, 12.247], [9.819, 0.965, 3.517], [10.525, 6.273, 10.029], [8.035, 1.397, 10.966], [2.203, 13.9, 4.413]]}}, "structure_relaxed_by_dft": {"cubic_cell_side_angstrom": 14.943, "positions_angstrom": {"As": [[1.146, 5.657, 0.792], [5.756, 4.584, 1.567], [1.492, 6.479, 13.391], [14.43, 1.401, 10.494], [8.017, 5.149, 0.591], [14.426, 8.934, 10.702], [3.628, 8.241, 10.538], [5.247, 14.217, 3.109], [10.576, 2.78, 1.825], [9.938, 8.196, 8.367], [5.281, 2.508, 0.221], [9.366, 7.671, 12.062], [8.198, 12.185, 9.402], [5.946, 5.052, 5.467], [3.492, 0.534, 7.822], [1.941, 8.912, 13.625], [6.136, 7.959, 3.59], [8.086, 12.416, 11.876], [1.746, 1.684, 6.458], [12.893, 3.323, 10.031], [9.342, 4.807, 2.719], [1.344, 8.511, 7.117], [3.989, 1.293, 3.797], [2.757, 9.24, 3.583], [14.084, 5.986, 12.661], [7.664, 8.63, 9.314], [11.321, 2.104, 8.532], [0.037, 9.561, 0.145], [13.448, 9.668, 8.49], [0.945, 2.994, 11.681], [9.118, 3.102, 9.296], [3.831, 13.412, 6.477], [7.979, 8.304, 5.251], [9.532, 14.293, 9.031], [14.445, 1.421, 12.967], [7.151, 6.182, 9.606]], "Sb": [[14.681, 14.532, 2.006], [0.98, 11.185, 10.833], [9.561, 11.154, 6.367], [14.023, 10.582, 3.486], [5.785, 10.59, 0.192], [10.831, 12.959, 2.134], [4.305, 12.523, 11.234], [3.456, 7.542, 5.638], [10.105, 8.949, 3.151], [0.353, 4.601, 5.711], [12.649, 1.475, 5.145], [10.511, 0.788, 12.621]], "Te": [[13.32, 13.237, 4.202], [3.31, 1.876, 11.533], [7.642, 7.97, 1.427], [14.48, 2.28, 3.193], [8.353, 5.853, 6.131], [11.489, 3.478, 12.223], [14.571, 12.056, 8.494], [11.849, 10.383, 1.238], [4.568, 6.181, 9.155], [10.437, 6.729, 14.299], [8.957, 2.64, 14.751], [12.451, 14.553, 0.312], [1.159, 11.49, 1.619], [6.001, 13.691, 9.276], [7.062, 6.394, 12.227], [1.462, 10.66, 5.443], [11.52, 6.322, 2.54], [14.444, 0.576, 7.216], [6.245, 14.049, 5.523], [1.12, 14.276, 13.312], [13.949, 4.452, 14.797], [2.164, 14.397, 9.811], [7.89, 1.832, 7.298], [6.331, 9.365, 7.159], [0.074, 7.727, 2.054], [3.776, 10.281, 8.915], [10.714, 13.687, 6.69], [11.797, 9.619, 5.503], [5.357, 14.305, 13.361], [1.78, 3.84, 8.028], [8.778, 12.76, 0.058], [10.085, 11.157, 13.047], [4.271, 3.982, 13.242], [14.224, 12.252, 12.89], [3.811, 12.668, 0.028], [2.986, 2.037, 1.473], [1.26, 7.102, 9.999], [8.495, 11.522, 3.769], [12.66, 8.12, 13.427], [2.569, 5.316, 4.137], [5.517, 3.264, 7.346], [11.717, 3.805, 6.514], [5.169, 10.427, 3.612], [11.096, 10.257, 9.576], [7.425, 0.214, 1.8], [11.666, 14.083, 10.575], [6.535, 3.184, 3.639], [4.082, 8.28, 0.083], [14.226, 7.11, 6.265], [6.305, 10.443, 12.19], [9.583, 0.857, 3.49], [10.544, 6.3, 10.093], [8.182, 1.397, 11.135], [2.426, 14.008, 4.309]]}}, "run_times": ["melt and quench on a learned NEP in LAMMPS, and an anneal on PET-MAD-S 1.6, 6 runs (98 to 102 atoms): 715 to 1,155 s each on 4 vCPUs (AMD EPYC, Intel Xeon).", "r²SCAN+rVV10 relaxation in VASP, 6 runs (98 to 102 atoms): 852 to 2,938 s each on 16 vCPUs (AMD EPYC).", "r²SCAN response to a field in VASP, with no result, 2 runs: 96 to 8,894 s each on 16 vCPUs (AMD EPYC).", "r²SCAN+rVV10 elastic constants in VASP, 6 runs (98 to 102 atoms): 843 to 1,564 s each on 16 vCPUs (AMD EPYC, Intel Xeon).", "HSE06 levels in VASP, 4 runs (98 to 102 atoms): 162 to 240 s each on 16 vCPUs (AMD EPYC, Intel Xeon).", "r²SCAN optical spectrum in VASP, 4 runs (98 to 102 atoms): 350 to 995 s each on 16 vCPUs (AMD EPYC, Intel Xeon).", "r²SCAN response to a field in VASP, 2 runs (102 atoms): 2,771 to 9,732 s each on 16 vCPUs (AMD EPYC, Intel Xeon).", "r²SCAN+rVV10 force constants in VASP (102 atoms): 858 s on 16 vCPUs (AMD EPYC)."]}